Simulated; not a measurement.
{"formula": "Rb2SbBr6", "space_group": "Fm-3m", "property": "surface energy and work function", "of": {"face": "(3 3 1)", "termination": "2 Br (out of RbBr3), with RbBr (out of RbBr3) at 1.23 Å and Sb at 1.84 Å beneath it as cut"}, "method": {"name": "r²SCAN+rVV10 on a slab", "program": "dft", "known_error": "In our r²SCAN tests, work functions were 0.2 eV too low on average and up to 0.7 (37 faces of 16 crystals), and five elements' mean surface energies within 21% of measurement; compounds' are untested."}, "notes": ["The surface stress is rough: in our test on one face of a metal, it went from 0.8 to 1.9 N/m with the mesh and the thickness.", "The cut isn't flat, but goes round some atoms.", "The cut breaks 14.7 Rb–Br (3.75 Å) bonds per nm², for the two new faces together.", "The slab is bare and stoichiometric. A learned potential (PET-OMat) chose its cut and starting positions, from which r²SCAN+rVV10 relaxed it. A reconstruction may have been missed, and no other thickness was tried.", "The values leave out spin–orbit coupling."], "caution": "Some of these results are doubtful; see the notes after them.", "values": {"surface_energy_J_per_m2": 0.18, "work_function_eV": 5.61, "tensile_surface_stress_averaged_over_directions_N_per_m": 0.0, "outer_atoms_move_out_from_slab_middle_A": {"Br": -0.07}}, "structure": {"cell": {"a": 10.608}, "sites": [["Rb", "8c", 0.25, 0.25, 0.25], ["Sb", "4a", 0, 0, 0], ["Br", "24e", 0.2525, 0, 0]], "relaxed_in": "r²SCAN+rVV10", "starting_structure": "a measured one from the Crystallography Open Database", "slab": {"atoms": 45, "thickness_A": 12.2, "surface_cell": {"a": 7.5, "b": 16.77, "gamma": 77.1}}}, "ground_state": {"method": "r²SCAN+rVV10", "program": "dft", "energy_above_hull_meV_per_atom": 0, "magnetic_order": "none"}, "notes_on_the_results": {"notes": ["The atoms of so soft a crystal can stay where the learned potential left them, with forces under the limit, so the outer atoms' moves are unsure.", "The remaining notes are on the crystal's structure and ground state.", "The crystal's relaxation began in space group I4_1/amd with 36 atoms in the primitive cell, and ended within 0.03 Å of the higher symmetry of space group Fm-3m.", "By the formula's charges, its Sb has a partly filled s shell, so in the real crystal those ions may split into two valences and open a gap. In our tests BaBiO₃, SrBiO₃ and BiO₂ were metals with one Bi site, but had gaps in lower forms with two."]}, "run_times": {"this_property": ["The learned potential PET-OMat, first guess at the structure, which DFT may not use (9 atoms): 8 s on 4 vCPUs (AMD EPYC).", "The learned potential PET-OMat, screening and relaxations of candidate slabs, 3 runs (at most 112 atoms): from 62 s (1 face) to 2.1 min (7 faces) on 16 vCPUs, summing to 4.3 min.", "r²SCAN+rVV10 relaxation in a fixed cell, 3 runs (cell with vacuum): from 31 s (27 atoms, 25 k-points, 4 steps) to 2.4 min (45 atoms, 15 k-points, 5 steps) on 16 vCPUs (Intel Xeon), summing to 4.0 min.", "r²SCAN+rVV10 single point, 5 runs: from 26 s (9 atoms, 864 k-points) to 87 s (45 atoms, 32 k-points, cell with vacuum) on 16 vCPUs, summing to 4.7 min.", "r²SCAN+rVV10 single point (9 atoms, 704 k-points): 50 s on 4 vCPUs (Intel Xeon).", "Together these used 3.5 vCPU-hours.", "These runs were for 3 cuts of its faces together."]}}